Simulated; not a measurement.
{"formula": "Pt3AuBi8", "space_group": "R-3", "property": "optical response and colour of a metal", "method": {"name": "r²SCAN+rVV10", "program": "dft", "known_error": "In our tests on 21 metals, its reflectance near 633 nm missed the measured one by 4 percentage points in the median, but by 19 to 28 in copper, TiN and AuAl₂, and in an earlier test by 38 in VN."}, "notes": ["The spectrum is that of independent particles, without local fields or spin–orbit coupling. The free electrons' damping isn't calculated, but taken as 0.1 eV. The transitions between bands are smeared by 0.1 eV, and their lifetimes, which would smooth peaks and dips, are left out.", "A reflectance is a flat surface's at normal incidence, and the colour is that of its mirror reflection in daylight. They and ε are means over polarisations. The film is free-standing and has that mean ε, and the sunlight is AM1.5G. The sphere is far smaller than the wavelength, and a value for a range is a mean over photon energy.", "The lowest plasmon is taken as the first energy at which ε₁ rises through zero with an ε₂ under 2, or under 5 if that zero is sharp. The strongest peak of energy loss can lie far higher. Over 8 eV ε₁ often grazes zero, so the plasmon can be many eV wide, and another zero could have counted. Its energy hasn't been tested against measurement."], "values": {"unscreened_plasma_energy_of_free_electrons_eV": 3.8, "polarisation_of_plasmon_and_onset": "none, as they are those of the mean ε", "lowest_plasmon_eV": 14.19, "interband_onset_eV": null, "reflectance_percent": {"450 nm": 65, "550 nm": 66, "633 nm": 63, "650 nm": 63}, "permittivity_at_633_nm": {"ε1": -3.1, "ε2": 33}, "interband_ε2": {"0.5 eV": 57, "0.75 eV": 45, "1 eV": 52, "1.25 eV": 48, "1.5 eV": 40, "2 eV": 33, "3 eV": 15, "5 eV": 6.4}, "plasmonic_quality_−ε1/ε2_at_633_nm": 0.1, "colour_CIELAB": {"L*": 85, "a*": -2, "b*": 0, "C*": 2}, "sunlight_absorbed_by_an_opaque_piece_percent": 35, "daylight_through_a_10_nm_film_percent": 13, "width_of_hyperbolic_range_eV": 0.0, "absorption_of_a_small_sphere_in_water_um2_per_um3": {"400 to 700 nm": 11, "700 to 1350 nm": 3.3}, "mean_interband_ε2_from_800_to_2500_nm": 47}, "structure": {"cell": {"a": 9.603, "c": 11.746}, "sites": [["Pt", "9d", 0.5, 0, 0.5], ["Au", "3b", 0, 0, 0.5], ["Bi", "6c", 0, 0, 0.1291], ["Bi", "18f", 0.0058, 0.259, 0.6259]], "relaxed_in": "r²SCAN+rVV10", "starting_structure": "a calculated one, made by putting other elements into a structure from the Materials Project or the Crystallography Open Database and relaxing it with the learned potential PET-OMat"}, "ground_state": {"method": "r²SCAN+rVV10", "program": "dft", "energy_above_hull_meV_per_atom": 7, "magnetic_order": "none"}, "notes_on_the_results": {"notes": ["The free electrons' plasma energy is 3.80 eV (3.8 across c and 3.9 along c). The mean ε₁ first rises through zero at 0.68 eV, but with an ε₂ of 50 that is too damped to count as a plasmon. The lowest zero that is sharp, or has little loss, is the plasmon at 14.19 eV.", "The mean ε₂ of the transitions between bands is already over 1 at 0.3 eV, the lowest energy that is looked at, so no onset is given. A clear window, in which it stays under 1 just above the plasmon, is looked for only where the plasmon lies under 5 eV.", "The absorption of a small sphere of it in water has no strong, clear peak between 0.5 and 5 eV, but rises to 83 μm² per μm³ by 5 eV. The sphere's plasmon needs ε₁ near −3.5 and a small ε₂.", "From 1.24 eV to 1.36 eV, ε₁ is negative for one polarisation and positive for another. But to count as hyperbolic it has to be larger in size than ε₂ in both, and no such range is 0.05 eV wide. Within that stretch it comes nearest at 1.27 eV, where ε is 1.9 + 48i across c and −2.0 + 49i along c."]}, "run_times": {"this_property": ["r²SCAN+rVV10 single point with independent-particle optics (12 atoms, 250 k-points, 201 bands, k·p interpolation between the k-points): 55 s on 16 vCPUs (AMD EPYC)."]}}